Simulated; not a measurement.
{"formula": "Ag7Te3Se", "space_group": "Cm", "property": "orbital make-up of the electronic states", "method": {"name": "r²SCAN+rVV10, with Löwdin's projections of the states", "program": "our DFT code", "known_error": "In our tests on 61 crystals, our DFT code and VASP agreed within 0.05 eV on a centre and 1 point on a share nine times in ten, but another choice of orbitals often changes a share by 10 to 60% of itself, and typically moves a centre by 0.1 eV, or by 0.3 for an early metal's d and 0.7 for a metal's p."}, "notes": ["Our DFT code projects the states on free atoms' orbitals, made orthogonal by Löwdin's method, and our own script averages over energy, so counts and shares are approximate.", "A shell's centre is the mean energy of the middle 80% of its filled states, over all its element's atoms, and its marks are the means around their 10% and 90% points. Its count includes its share of the bonds, so a formally empty shell has one too.", "Energies are from the Fermi level, and states are counted down to −12 eV, or −17 for Te 5s, Te 5p and Se 4p. A shell may have gaps between its marks, so its centre is a mean and needn't be a level. Weight in a distant band can pull a mark far out, and the centre too.", "Densities of states are of both spins, and are converged to about 5%, except beside narrow peaks and in dips. Those at the Fermi level are averaged over about 0.1 eV, so beside a steep edge they take in its tail.", "The rest of the states lies in shells that aren't named, such as most elements' outer s, or in no orbital, as between the atoms. Most metals' empty p shells aren't projected on, so their neighbours' counts and shares take in part of that weight.", "These states are calculated without spin–orbit coupling, which would split Se 4p and Te 5p."], "structure": {"cell": {"a": 9.333, "b": 9.114, "c": 7.679, "beta": 125.8}, "sites": [["Ag", "2a", 0, 0, 0], ["Ag", "2a", 0.2284, 0, 0.4685], ["Ag", "2a", 0.4606, 0, 0.9335], ["Ag", "4b", 0.0456, 0.2673, 0.4411], ["Ag", "4b", 0.2949, 0.2541, 0.9721], ["Te", "2a", 0.848, 0, 0.2341], ["Te", "4b", 0.4117, 0.264, 0.7034], ["Se", "2a", 0.3594, 0, 0.2097]], "relaxed_in": "r²SCAN+rVV10", "starting_structure": "a calculated one from the Alexandria database"}, "values": {"filled_shells": {"Ag 4d": {"electrons_per_atom": 9.9, "centre_eV": -4.12, "lower_mark_eV": -5.2, "upper_mark_eV": -2.7}, "Te 5s": {"electrons_per_atom": 1.9, "centre_eV": -11.39, "lower_mark_eV": -11.8, "upper_mark_eV": -6.7}, "Te 5p": {"electrons_per_atom": 4.7, "centre_eV": -2.82, "lower_mark_eV": -5.4, "upper_mark_eV": -0.4}, "Se 4p": {"electrons_per_atom": 4.9, "centre_eV": -3.04, "lower_mark_eV": -5.5, "upper_mark_eV": -0.6}}, "states_at_the_fermi_level_per_eV_per_atom": 0.39, "mean_states_per_eV_per_atom_in_ranges_from_the_fermi_level": {"−1.5 to 0 eV": 0.6, "−0.3 to 0 eV": 0.54, "0 to 0.3 eV": 0.24, "0 to 1.5 eV": 0.066}, "shares_at_the_fermi_level_percent": {"Te 5p": 61, "Ag 4d": 22, "Se 4p": 11, "Te 5s": 1, "the rest": 5}, "states_at_the_fermi_level_per_eV_per_atom_of_its_element": {"Ag 4d": 0.14, "Te 5s": 0.007, "Te 5p": 0.87, "Se 4p": 0.49}}, "ground_state": {"method": "r²SCAN+rVV10", "program": "our DFT code", "energy_above_hull_meV_per_atom": 45, "magnetic_order": "none"}, "notes_on_the_results": {"notes": ["Within 1.5 eV of the Fermi level the density of states, per eV and atom and averaged over about 0.1 eV, is highest (0.70) at −1.30 eV. Unaveraged, it is under 0.002, as in a gap or a very light band, from about +0.64 to +0.89 eV."]}, "run_times": {"this_property": ["Our DFT code, r²SCAN+rVV10 single point with density of states (11 atoms, 6×6×6 k-mesh, 11×11×11 k-mesh for the density of states): 1.7 min on 16 vCPUs (AMD EPYC)."]}}